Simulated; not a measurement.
{"defect": "interstitial O", "place": "5.1 Å into the GaN from interface 2, the N face, (000-1), of GaN under SiO₂", "stack": "SiO₂ on the polar faces of GaN", "series": ["interstitial O in a stack of SiO₂ on the polar faces of GaN, by its depth at interface 2, the N face, (000-1), of GaN under SiO₂"], "model": "The clean cell has 266 atoms and is 11.5 × 11.5 Å in the plane. It repeats 12 Å of GaN and 13 Å of amorphous SiO₂, with no vacuum. In the plane the GaN has r²SCAN's lattice constant (a = 3.184 Å). The film is one small, fully bonded network of about 2.3 g/cm³, which stands in for the glass. Interface 1 has 12 Ga–O bonds to the film. Interface 2 has seven N–Si and four N–Ga bonds to the film, with four Ga atoms in the film beside it. Both faces' bonding was chosen by counting electrons, to fill every bond and to offset the crystal's polarisation. The cell has one threefold Ga atom and three threefold O atoms. The cell is one of 48 networks that were annealed by switching bonds under a model of springs, with six H atoms on chosen sorts of site. The learned potential PET-MAD relaxed the lowest, and r²SCAN chose among eight for a low energy, a clean gap, a small field in the channel and a usual density. The cell was aged until 47 anneals and pushes with PET-MAD proposed nothing that r²SCAN put 0.01 eV lower. r²SCAN then relaxed its atoms and its period. A real interface has many local structures, and this is only one.", "method": "Plane-wave PAW DFT in our DFT code, with waves that fade out about a cutoff of 510 eV and end at 561, the one k-point (¼, ¼, ¼) and 0.01 eV of Gaussian smearing. The meta-GGA r²SCAN and the screened hybrid HSE06 each relaxed all the atoms, at a fixed lattice. The learned potential PET-MAD, which knows no charge, relaxed 80 starts near this site and proposed 32 forms. Rough neutral single points, and then the relaxed states' orbitals, suggested which charges could be stable with the Fermi level between about -0.2 and 3.5 eV on HSE06's scale below. No charge past ±4 was tried, nor past ±2 in a cell that differs from the clean one only by an O atom or an added H. r²SCAN relaxed the likeliest forms, and some that were built by rule, with the charge +2, +1 or 0. In each charge that it held, it also relaxed any new form among the lowest two that another learned potential found from those forms and 32 or more distortions. That search had two rounds, whose starts and forms are counted together, repeats included. The second had more and other distortions, and handed up to twice as many forms to r²SCAN. HSE06 relaxed the lowest of them and further starts, with the charge +2, +1 or 0. Each charge's lowest state was then solved again, in every functional, with a free spin and a search for lower electronic states. A charge counts only if it stays at the defect. Its periodic images are removed by this study's own solution of Komsa and Pasquarello's model, with a Gaussian charge and a fitted dipole between layers of calculated permittivity, lined up at the far atoms. As a check, HSE06 relaxed each state again in a cell of twice the area, without that search. A layer's band edges are calculated apart, in the same functional on a k-mesh, and lined up by the potential at its inner atoms. They are the bulk material's, and lack a thin layer's confinement, though a monolayer's are those of the lone sheet. A crystal's have r²SCAN's shift from spin–orbit coupling, which nothing else has, and a glass's lie in the tails of its bands. No energy has vibrations or temperature.", "known_errors": "Against 10 measured levels of dangling bonds at Si and SiC under SiO₂, HSE06 was 0.58 eV off on average (28% of the gap). That failed our check, as it did no better between like cases than predicting no change. On Si its +1/0 levels were on average 0.31 eV too low (28%), and its 0/−1 levels 0.13 eV too high (12%). On the hollow site, which was tried afterwards, its +1/0 level was 0.43 eV too low (13%), and its 0/−1 level 0.92 eV too high (28%). Against 46 measured levels of main-group defects in bulk crystals, placed in the middle of such stacks' channels, HSE06 gave a value for 43, and was 0.13 eV off on average (7% of the gap). That missed our marks, but beat predicting no change between like cases. Against 24 measured levels of transition metals placed likewise, HSE06 was 0.18 eV off on average (13% of the gap). That passed our check. Against 9 measured levels in insulators, which are less surely assigned, HSE06 gave a value for 7, and was 0.54 eV off on average (8% of the insulator's calculated gap), mostly too low. That missed our marks, but beat predicting no change between like cases. Against 36 measured valence offsets at insulators, HSE06 was 0.73 eV off on average (36% of their size), mostly too low. That missed our marks, but beat predicting no change between like cases. HSE06's isotropic hyperfine couplings were a median of 22% from 9 measured ones. That missed our marks, but beat predicting no change between like cases. This stack's HSE06 barrier for holes from GaN into amorphous SiO₂, at its (0001) face, is 1.16 eV (53%) under the median of 4 laboratories' measurements, which span 1.4 eV. This stack's HSE06 barrier for holes from GaN into amorphous SiO₂, at its (000-1) face, is 1.60 eV (60%) under the median of 2 laboratories' measurements, which span 1.1 eV. This stack's HSE06 barrier for electrons from GaN into amorphous SiO₂, at its (0001) face, is 0.31 eV (11%) over one laboratory's measurement. This stack's HSE06 barrier for electrons from GaN into amorphous SiO₂, at its (000-1) face, is 1.10 eV (52%) over one laboratory's measurement. A 4×4 k-mesh moved r²SCAN's formation energies of seven defects by up to 0.03 eV (about 1%) in a stack on Si that is 12 Å wide, and a Si vacancy's by 0.18 eV (about 5%) in one of 11 Å. The search for forms had one round unless the method says two, and it can miss a lower one, above all in a glass. After one round, a harder search put some charge over 0.1 eV lower in r²SCAN in 18 of 70 random defects, by 0.55 eV on average (19% of those formation energies) and up to 1.3. After two, a third round did so in 8 of 50 others, by 0.47 eV on average (23% of those formation energies) and up to 1.0. A state with fewer than two unpaired electrons had our DFT code's light search for lower electronic states, and its standard one lowered none of 180 such states. In 139 defects, VASP's r²SCAN levels on the same structures differed by 0.02 eV on average (0.8% of the first layer's HSE06 gap).", "notes": ["In HSE06 these atoms have left their sites in the clean stack, by up to 2.7 Å: in charge +2 and +1, N71. The energies and levels of such a charge include that rearrangement.", "In HSE06's charge +2 and +1 the added atom has pushed one of the stack's own over 2 Å away. The place given is the added atom's, and the trap may lie several Å from it."], "conventions": "Edges, levels and orbitals count from each functional's own valence edge of GaN, where that layer comes nearest to the defect. A formation energy has the Fermi level there, and exchanges atoms with O₂ molecules. Atoms keep their numbers in the clean stack. The near atoms' places count from the defect's centre, with z across the layers. Each is at its periodic image nearest that, so a bond may cross the cell's edge. An IAO charge is an atom's charge in our DFT code's intrinsic atomic orbitals. A distortion includes any shift of whole layers against each other, which so small a cell can exaggerate.", "band_edges_eV": {"HSE06": {"GaN": {"valence": 0.0, "conduction": 3.21}, "amorphous SiO₂": {"valence": -1.07, "conduction": 6.4}}, "HISS": {"GaN": {"valence": 0.0, "conduction": 4.06}, "amorphous SiO₂": {"valence": -1.3, "conduction": 7.24}}, "TASK": {"GaN": {"valence": 0.0, "conduction": 3.11}, "amorphous SiO₂": {"valence": -0.92, "conduction": 7.58}}, "r²SCAN": {"GaN": {"valence": 0.0, "conduction": 2.36}, "amorphous SiO₂": {"valence": -0.77, "conduction": 5.6}}, "G₀W₀ from HSE06, in the bulk crystal, on HSE06's scale, with no like correction to the defect's levels": {"known_error": "G₀W₀'s edges aren't shown to be better than the hybrids'. It has no vertex terms or vibrations, its gap of Si is 1.41 eV, or 26% over the 1.12 measured at room temperature, and a start from r²SCAN made seven crystals' gaps 6 to 15% narrower.", "GaN": {"valence": -0.8, "conduction": 3.11}}}, "lowest held charges as the Fermi level rises through the gap of GaN": {"HSE06": ["+2", "0"], "HISS": ["+2", "0"], "TASK": ["+2", "0"], "r²SCAN": ["+2", "0"]}, "charge_transition_levels": [{"charges": "+2/+1", "eV": {"HSE06": 1.61, "HISS": 1.97, "TASK": 1.31, "r²SCAN": 1.1}, "against GaN": {"in the gap": ["HSE06", "HISS", "TASK", "r²SCAN"]}, "in_HSE06": {"both_charges_can_be_the_lowest": false, "mass_weighted_distortion_angstrom_root_u": 15.6, "note": "The two charges differ in their bonds, so the distortion and any relaxation energy include that rebonding, which may have a barrier.", "from the edges of GaN, eV": {"over_valence": 1.61, "under_conduction": 1.6}, "from the edges of amorphous SiO₂, eV": {"over_valence": 2.68, "under_conduction": 4.79}, "at the fixed atoms of charge +2": {"vertical_level_eV": 2.47, "relaxation_energy_eV": 0.87}, "at the fixed atoms of charge +1": {"vertical_level_eV": 0.62}, "eV in a cell of twice the area": 1.48}}, {"charges": "+2/0", "eV": {"HSE06": 1.32, "HISS": 1.72, "TASK": 0.89, "r²SCAN": 0.81}, "against GaN": {"in the gap": ["HSE06", "HISS", "TASK", "r²SCAN"]}, "in_HSE06": {"both_charges_can_be_the_lowest": true, "mass_weighted_distortion_angstrom_root_u": 11.7, "note": "The two charges differ in their bonds, so the distortion and any relaxation energy include that rebonding, which may have a barrier.", "from the edges of GaN, eV": {"over_valence": 1.32, "under_conduction": 1.89}, "from the edges of amorphous SiO₂, eV": {"over_valence": 2.39, "under_conduction": 5.08}, "eV in a cell of twice the area": 1.26}}, {"charges": "+1/0", "eV": {"HSE06": 1.02, "HISS": 1.46, "TASK": 0.47, "r²SCAN": 0.53}, "against GaN": {"in the gap": ["HSE06", "HISS", "TASK", "r²SCAN"]}, "in_HSE06": {"both_charges_can_be_the_lowest": false, "mass_weighted_distortion_angstrom_root_u": 12.7, "note": "The two charges differ in their bonds, so the distortion and any relaxation energy include that rebonding, which may have a barrier.", "from the edges of GaN, eV": {"over_valence": 1.02, "under_conduction": 2.19}, "from the edges of amorphous SiO₂, eV": {"over_valence": 2.1, "under_conduction": 5.37}, "at the fixed atoms of charge +1": {"vertical_level_eV": 3.02, "relaxation_energy_eV": 2.0}, "at the fixed atoms of charge 0": {"vertical_level_eV": -0.18, "relaxation_energy_eV": 1.2}, "eV in a cell of twice the area": 1.04}}], "U = E(q+1) + E(q−1) − 2E(q), in eV, by q": {"+1": {"HSE06": -0.58, "HISS": -0.51, "TASK": -0.84, "r²SCAN": -0.57}}, "charge_states": [{"charge": "+2", "formation_energy_eV": {"HISS": -2.0, "r²SCAN": -0.27}, "in_HSE06": {"net_spin_moment_mu_B": 2, "atoms": [{"atom": "O267", "bonds_angstrom": {"Ga83": 1.955, "Ga84": 2.034, "Ga87": 2.053, "Ga56": 2.06}, "bond_angles_degrees": [101.5, 109.0, 109.7, 109.7, 113.2, 113.5], "iao_charge": -0.7}, {"atom": "N98", "bonds_angstrom": {"N71": 1.259, "Ga113": 1.961, "Ga110": 1.977}, "bond_angles_degrees": [113.9, 114.7, 131.4], "iao_charge": -0.28, "iao_charge_in_the_clean_stack": -0.85}, {"atom": "N71", "bonds_angstrom": {"N98": 1.259, "Ga83": 1.953, "Ga116": 1.978}, "bond_angles_degrees": [106.8, 112.9, 140.3], "iao_charge": -0.3, "iao_charge_in_the_clean_stack": -0.85}, {"atom": "Ga56", "bonds_angstrom": {"N42": 1.901, "N39": 1.906, "N38": 1.919, "O267": 2.06}, "bond_angles_degrees": [102.6, 103.2, 105.7, 113.0, 114.2, 116.2], "iao_charge": 0.9, "iao_charge_in_the_clean_stack": 0.85}, {"atom": "Ga84", "bonds_angstrom": {"N72": 1.903, "N66": 1.913, "N99": 1.95, "O267": 2.034}, "bond_angles_degrees": [103.8, 106.1, 110.5, 111.5, 112.2, 112.4], "iao_charge": 0.91, "iao_charge_in_the_clean_stack": 0.85}, {"atom": "Ga87", "bonds_angstrom": {"N74": 1.901, "N73": 1.91, "N102": 1.942, "O267": 2.053}, "bond_angles_degrees": [103.5, 106.0, 110.5, 111.4, 111.9, 113.1], "iao_charge": 0.91, "iao_charge_in_the_clean_stack": 0.85}, {"atom": "Ga83", "bonds_angstrom": {"N68": 1.881, "N65": 1.883, "N71": 1.953, "O267": 1.955}, "bond_angles_degrees": [88.0, 106.6, 108.4, 116.1, 116.2, 116.7], "iao_charge": 0.93, "iao_charge_in_the_clean_stack": 0.86}, {"atom": "Ga116", "bonds_angstrom": {"N102": 1.892, "N99": 1.922, "N131": 1.961, "N71": 1.978}, "bond_angles_degrees": [93.2, 94.8, 115.3, 115.6, 116.4, 117.8], "iao_charge": 0.87, "iao_charge_in_the_clean_stack": 0.85}], "new_bonds_angstrom": {"Ga56–O267": 2.06, "N71–N98": 1.26, "N71–Ga116": 1.98, "Ga83–O267": 1.95, "Ga84–O267": 2.03, "Ga87–O267": 2.05}, "broken_bonds_angstrom": {"Ga56–N71": 4.59, "N71–Ga84": 3.22, "N71–Ga87": 3.22, "Ga83–N98": 2.7, "N98–Ga116": 2.63}, "largest_move_of_a_host_atom_angstrom": {"within 5 Å": 2.57, "beyond": 0.35}, "hirshfeld_spins": {"N98": 0.74, "N71": 0.72}, "hyperfine_couplings_MHz": [{"atom": "Ga83", "isotope": "Ga-69", "isotropic": 96.3, "principal_values": [84.3, 86.1, 118.6]}, {"atom": "Ga113", "isotope": "Ga-69", "isotropic": 52.0, "principal_values": [40.0, 40.3, 75.8]}, {"atom": "Ga116", "isotope": "Ga-69", "isotropic": 50.4, "principal_values": [40.1, 40.4, 70.6]}, {"atom": "Ga110", "isotope": "Ga-69", "isotropic": 26.2, "principal_values": [14.6, 14.8, 49.0]}], "included_correction_for_periodic_images_eV": 0.24, "near_atoms_angstrom": {"O267": [0.42, -0.37, 0.65], "Ga56": [0.39, -0.41, -1.41], "Ga84": [-0.97, 0.88, 1.44], "N39": [-0.95, 0.84, -1.94], "Ga83": [-0.05, -2.22, 1.07], "Ga87": [2.26, 0.08, 1.44], "N72": [-0.47, 2.59, 0.77], "N66": [-2.66, 0.3, 0.75], "N38": [-0.04, -2.24, -1.8], "N42": [2.18, 0.04, -1.88], "Ga57": [-0.48, 2.6, -1.21], "Ga51": [-2.69, 0.31, -1.23], "N74": [2.61, 1.83, 0.77], "N65": [-1.82, -2.74, 0.71], "Ga59": [2.62, 1.83, -1.2], "N71": [0.09, -1.75, 2.96], "Ga50": [-1.85, -2.74, -1.25], "N99": [-0.92, 0.87, 3.39], "N73": [3.46, -1.24, 0.76], "N68": [1.29, -3.51, 0.75], "N102": [2.23, 0.09, 3.38], "Ga116": [0.51, -0.19, 4.11], "N98": [-0.17, -2.71, 3.73], "Ga110": [-2.08, -2.87, 4.21], "Ga113": [1.39, -3.77, 4.27], "N131": [0.45, -0.46, 6.06]}}, "change of HSE06's formation energy in a cell of twice the area, eV": 0.12, "higher_forms_without_the_electronic_search": {"r²SCAN": [{"eV_higher": 0.05, "net_spin_moment_mu_B": 2, "new_bonds_angstrom": {"Ga56–O267": 2.06, "N71–N102": 1.27, "N71–Ga116": 1.97, "Ga83–O267": 2.05, "Ga84–O267": 2.03, "Ga87–O267": 1.96}, "broken_bonds_angstrom": {"Ga56–N71": 4.6, "N71–Ga83": 3.22, "N71–Ga84": 3.22, "Ga87–N102": 2.71, "N102–Ga116": 2.63}}, {"eV_higher": 0.13, "net_spin_moment_mu_B": 2, "new_bonds_angstrom": {"Ga56–O267": 2.14, "N71–N73": 1.27, "N71–Ga86": 1.97, "Ga83–O267": 2.05, "Ga84–O267": 1.99, "Ga87–O267": 1.96}, "broken_bonds_angstrom": {"Ga56–N71": 3.64, "N71–Ga83": 3.17, "N71–Ga84": 4.56, "N73–Ga86": 2.7, "N73–Ga87": 2.68}}, {"eV_higher": 0.59, "net_spin_moment_mu_B": 0, "new_bonds_angstrom": {"Ga56–O267": 2.05, "N71–N98": 1.26, "N71–Ga116": 1.96, "Ga83–O267": 1.97, "Ga84–O267": 2.01, "Ga87–O267": 2.06}, "broken_bonds_angstrom": {"Ga56–N71": 4.61, "N71–Ga84": 3.23, "N71–Ga87": 3.24, "Ga83–N98": 2.66, "N98–Ga116": 2.66}}, {"eV_higher": 0.99, "net_spin_moment_mu_B": 0, "new_bonds_angstrom": {"Ga56–O267": 2.14, "N71–N73": 1.26, "N71–Ga86": 2.29, "Ga83–O267": 2.03, "Ga84–O267": 1.96, "Ga87–O267": 2.0}, "broken_bonds_angstrom": {"Ga56–N71": 3.1, "N71–Ga83": 3.09, "N71–Ga84": 4.38, "N73–Ga86": 2.48, "N73–Ga87": 2.79}}, {"eV_higher": 1.98, "net_spin_moment_mu_B": 0, "new_bonds_angstrom": {"Ga56–O267": 1.96, "N71–O267": 1.35, "Ga84–O267": 1.98}, "broken_bonds_angstrom": {"Ga56–N71": 2.82, "N71–Ga84": 2.61}}, {"eV_higher": 2.03, "net_spin_moment_mu_B": 0, "new_bonds_angstrom": {"Ga56–O267": 1.98, "N71–O267": 1.34, "Ga87–O267": 1.99}, "broken_bonds_angstrom": {"Ga56–N71": 2.81, "N71–Ga87": 2.65}}, {"eV_higher": 2.08, "net_spin_moment_mu_B": 0, "new_bonds_angstrom": {"Ga57–O267": 1.96, "N72–O267": 1.35, "Ga84–O267": 1.97}, "broken_bonds_angstrom": {"Ga57–N72": 2.78, "N72–Ga84": 2.65}}]}}, {"charge": "+1", "formation_energy_eV": {"HISS": -0.03, "r²SCAN": 0.83}, "in_HSE06": {"net_spin_moment_mu_B": 1, "atoms": [{"atom": "O267", "bonds_angstrom": {"Ga84": 1.959, "Ga87": 1.983, "Ga83": 2.051, "Ga56": 2.108}, "bond_angles_degrees": [103.0, 105.2, 110.1, 110.5, 113.2, 114.1], "iao_charge": -0.7}, {"atom": "N71", "bonds_angstrom": {"N73": 1.331, "Ga87": 1.855, "Ga86": 1.883}, "bond_angles_degrees": [108.1, 113.4, 137.5], "iao_charge": -0.47, "iao_charge_in_the_clean_stack": -0.85}, {"atom": "N73", "bonds_angstrom": {"N71": 1.331, "Ga58": 1.875, "Ga89": 1.879}, "bond_angles_degrees": [112.0, 112.2, 135.4], "iao_charge": -0.48, "iao_charge_in_the_clean_stack": -0.85}, {"atom": "Ga56", "bonds_angstrom": {"N38": 1.904, "N42": 1.917, "N39": 1.921, "O267": 2.108}, "bond_angles_degrees": [104.0, 104.4, 110.7, 111.3, 111.9, 114.0], "iao_charge": 0.91, "iao_charge_in_the_clean_stack": 0.85}, {"atom": "Ga83", "bonds_angstrom": {"N65": 1.907, "N68": 1.91, "N98": 1.937, "O267": 2.051}, "bond_angles_degrees": [102.0, 107.9, 109.0, 112.1, 112.2, 113.2], "iao_charge": 0.92, "iao_charge_in_the_clean_stack": 0.86}, {"atom": "Ga84", "bonds_angstrom": {"N66": 1.901, "N72": 1.915, "N99": 1.944, "O267": 1.959}, "bond_angles_degrees": [103.8, 106.2, 107.4, 111.9, 112.1, 114.7], "iao_charge": 0.89, "iao_charge_in_the_clean_stack": 0.85}, {"atom": "Ga86", "bonds_angstrom": {"N71": 1.883, "N101": 1.92, "N68": 1.931, "N70": 1.932}, "bond_angles_degrees": [92.9, 103.1, 110.2, 114.8, 116.5, 116.9], "iao_charge": 0.87, "iao_charge_in_the_clean_stack": 0.85}, {"atom": "Ga87", "bonds_angstrom": {"N71": 1.855, "N74": 1.9, "N102": 1.92, "O267": 1.983}, "bond_angles_degrees": [95.5, 99.8, 111.5, 114.6, 116.3, 117.5], "iao_charge": 0.91, "iao_charge_in_the_clean_stack": 0.85}], "new_bonds_angstrom": {"Ga56–O267": 2.11, "N71–N73": 1.33, "N71–Ga86": 1.88, "Ga83–O267": 2.05, "Ga84–O267": 1.96, "Ga87–O267": 1.98}, "broken_bonds_angstrom": {"Ga56–N71": 3.63, "N71–Ga83": 3.13, "N71–Ga84": 4.55, "N73–Ga86": 2.7, "N73–Ga87": 2.6}, "largest_move_of_a_host_atom_angstrom": {"within 5 Å": 2.7, "beyond": 0.25}, "hirshfeld_spins": {"N71": 0.37, "N73": 0.36}, "hyperfine_couplings_MHz": [{"atom": "Ga58", "isotope": "Ga-69", "isotropic": 94.3, "principal_values": [76.0, 78.9, 128.0]}, {"atom": "Ga87", "isotope": "Ga-69", "isotropic": 93.2, "principal_values": [76.7, 80.5, 122.3]}, {"atom": "Ga89", "isotope": "Ga-69", "isotropic": 61.7, "principal_values": [48.3, 50.1, 86.8]}, {"atom": "N71", "isotope": "N-14", "isotropic": 17.7, "principal_values": [-5.3, -4.2, 62.7]}], "localised_orbitals": [{"eV": 0.23, "spin": "up", "filling": 1.0, "share_on_the_near_atoms": 0.42, "largest_shares": {"N73": 0.33, "N71": 0.3}}, {"eV": 0.44, "spin": "up", "filling": 1.0, "share_on_the_near_atoms": 0.4, "largest_shares": {"N73": 0.34, "N71": 0.31}}, {"eV": 0.88, "spin": "down", "filling": 1.0, "share_on_the_near_atoms": 0.4, "largest_shares": {"N73": 0.36, "N71": 0.31}}, {"eV": 2.81, "spin": "down", "filling": 0.0, "share_on_the_near_atoms": 0.43, "largest_shares": {"N73": 0.33, "N71": 0.33}}], "included_correction_for_periodic_images_eV": 0.07, "near_atoms_angstrom": {"O267": [0.26, -0.44, 0.77], "Ga56": [0.39, -0.45, -1.34], "Ga84": [-1.02, 0.87, 1.48], "N39": [-0.92, 0.83, -1.91], "Ga87": [1.98, 0.15, 1.56], "N72": [-0.48, 2.57, 0.79], "Ga83": [-0.04, -2.33, 1.48], "N66": [-2.69, 0.31, 0.75], "N42": [2.15, 0.06, -1.91], "Ga57": [-0.47, 2.59, -1.18], "N38": [-0.01, -2.25, -1.81], "Ga51": [-2.67, 0.31, -1.22], "N74": [2.57, 1.79, 0.8], "N65": [-1.76, -2.76, 0.76], "Ga59": [2.62, 1.81, -1.17], "N71": [2.91, -1.39, 1.1], "Ga50": [-1.79, -2.74, -1.19], "N99": [-0.91, 0.79, 3.42], "N68": [1.24, -3.57, 0.81], "Ga58": [3.58, -1.17, -1.48], "N102": [2.11, 0.06, 3.47], "N98": [-0.03, -2.25, 3.42], "N73": [3.95, -1.04, 0.35], "Ga86": [2.95, -3.2, 1.63], "N101": [2.98, -3.09, 3.55], "Ga89": [5.49, -0.71, 1.38], "N70": [4.34, -4.26, 0.8]}}, "change of HSE06's formation energy in a cell of twice the area, eV": -0.01, "higher_forms_without_the_electronic_search": {"r²SCAN": [{"eV_higher": 0.06, "net_spin_moment_mu_B": 1, "new_bonds_angstrom": {"Ga56–O267": 2.12, "Ga58–N71": 1.88, "N71–N73": 1.35, "Ga83–O267": 2.04, "Ga84–O267": 1.96, "Ga87–O267": 1.98}, "broken_bonds_angstrom": {"Ga56–N71": 3.21, "Ga58–N73": 2.68, "N71–Ga83": 3.56, "N71–Ga84": 4.58, "N73–Ga87": 2.6}}, {"eV_higher": 0.14, "net_spin_moment_mu_B": 1, "new_bonds_angstrom": {"Ga56–O267": 1.95, "N71–O267": 1.35, "Ga84–O267": 1.97}, "broken_bonds_angstrom": {"Ga56–N71": 2.79, "N71–Ga84": 2.63}}, {"eV_higher": 0.22, "net_spin_moment_mu_B": 1, "new_bonds_angstrom": {"Ga57–O267": 1.95, "N72–O267": 1.35, "Ga84–O267": 1.96}, "broken_bonds_angstrom": {"Ga57–N72": 2.76, "N72–Ga84": 2.66}}, {"eV_higher": 0.28, "net_spin_moment_mu_B": 1, "new_bonds_angstrom": {"Ga56–O267": 1.95, "N71–O267": 1.35, "Ga83–O267": 1.98}, "broken_bonds_angstrom": {"Ga56–N71": 2.82, "N71–Ga83": 2.62}}, {"eV_higher": 0.43, "net_spin_moment_mu_B": 1, "new_bonds_angstrom": {"N74–O267": 1.35, "Ga79–O267": 1.94, "Ga87–O267": 1.94}, "broken_bonds_angstrom": {"N74–Ga79": 2.73, "N74–Ga87": 2.68}}]}}, {"charge": "0", "formation_energy_eV": {"HISS": 1.43, "r²SCAN": 1.35}, "in_HSE06": {"net_spin_moment_mu_B": 0, "atoms": [{"atom": "O267", "bonds_angstrom": {"N71": 1.434, "Ga56": 1.807, "Ga84": 2.037}, "bond_angles_degrees": [68.1, 133.0, 158.5], "iao_charge": -0.52}, {"atom": "Ga56", "bonds_angstrom": {"O267": 1.807, "N38": 1.908, "N42": 1.917, "N39": 1.945}, "bond_angles_degrees": [83.1, 105.2, 107.3, 115.5, 118.9, 119.1], "iao_charge": 0.91, "iao_charge_in_the_clean_stack": 0.85}, {"atom": "N71", "bonds_angstrom": {"O267": 1.434, "Ga87": 1.91, "Ga83": 1.911, "Ga84": 2.006}, "bond_angles_degrees": [70.4, 109.2, 112.4, 116.5, 117.4, 119.7], "iao_charge": -0.52, "iao_charge_in_the_clean_stack": -0.85}], "new_bonds_angstrom": {"Ga56–O267": 1.81, "N71–O267": 1.43, "Ga84–O267": 2.04}, "broken_bonds_angstrom": {"Ga56–N71": 2.98}, "largest_move_of_a_host_atom_angstrom": {"within 5 Å": 0.51, "beyond": 0.1}, "included_correction_for_periodic_images_eV": 0.0, "near_atoms_angstrom": {"O267": [0.0, 0.0, 0.0], "N71": [0.45, -0.5, 1.26], "Ga56": [0.38, -0.45, -1.71], "Ga84": [-0.98, 0.87, 1.56], "N39": [-1.0, 0.87, -2.11], "Ga87": [2.26, 0.04, 1.55], "N72": [-0.5, 2.6, 0.82], "Ga83": [-0.04, -2.33, 1.54], "N66": [-2.69, 0.33, 0.78], "Ga57": [-0.49, 2.53, -1.17], "Ga51": [-2.64, 0.31, -1.21], "N42": [2.22, 0.02, -1.96], "N38": [-0.03, -2.3, -1.91], "N74": [2.6, 1.79, 0.8], "N65": [-1.78, -2.74, 0.77], "Ga59": [2.6, 1.78, -1.16], "Ga50": [-1.79, -2.73, -1.19]}}, "change of HSE06's formation energy in a cell of twice the area, eV": 0.0, "higher_forms_without_the_electronic_search": {"r²SCAN": [{"eV_higher": 0.09, "net_spin_moment_mu_B": 0, "new_bonds_angstrom": {"Ga56–O267": 1.81, "N71–O267": 1.46, "Ga87–O267": 2.06}, "broken_bonds_angstrom": {"Ga56–N71": 3.01}}, {"eV_higher": 0.16, "net_spin_moment_mu_B": 0, "new_bonds_angstrom": {"Ga56–O267": 1.81, "N71–O267": 1.45, "Ga83–O267": 2.05}, "broken_bonds_angstrom": {"Ga56–N71": 3.02}}, {"eV_higher": 0.37, "net_spin_moment_mu_B": 0, "new_bonds_angstrom": {"Ga56–O267": 1.87, "N71–O267": 1.45, "Ga84–O267": 1.86}, "broken_bonds_angstrom": {"Ga56–N71": 2.45, "N71–Ga84": 2.83}}, {"eV_higher": 0.49, "net_spin_moment_mu_B": 0, "new_bonds_angstrom": {"N71–O267": 1.48, "Ga84–O267": 2.07, "Ga87–O267": 1.81}, "broken_bonds_angstrom": {"N71–Ga87": 2.96}}, {"eV_higher": 0.64, "net_spin_moment_mu_B": 0, "new_bonds_angstrom": {"N74–O267": 1.48, "Ga79–O267": 2.07, "Ga87–O267": 1.8}, "broken_bonds_angstrom": {"N74–Ga87": 2.95}}, {"eV_higher": 1.08, "net_spin_moment_mu_B": 0, "new_bonds_angstrom": {"Ga56–O267": 1.89, "N71–N98": 1.5, "N71–Ga116": 2.03, "Ga83–O267": 2.14, "Ga84–O267": 2.0, "Ga87–O267": 2.05}, "broken_bonds_angstrom": {"Ga56–N71": 4.1, "N71–Ga84": 2.61, "N71–Ga87": 2.48, "Ga83–N98": 2.8}}, {"eV_higher": 1.17, "net_spin_moment_mu_B": 0, "new_bonds_angstrom": {"Ga56–O267": 2.07, "N71–N73": 1.45, "N71–Ga86": 1.83, "Ga83–O267": 2.03, "Ga84–O267": 1.92, "Ga87–O267": 2.08}, "broken_bonds_angstrom": {"Ga56–N71": 3.31, "N71–Ga83": 2.95, "N71–Ga84": 4.43, "N73–Ga86": 2.71, "N73–Ga87": 2.52}}]}}], "to_add_to_HSE06's_formation_energies_eV": {"with O from amorphous SiO₂ that is in equilibrium with the element Si": 4.29}, "agreement_of_the_functionals": {"formation_energies_of_one_sign": "2 of 3"}, "run_times": ["r²SCAN relaxation in our DFT code (266 atoms): 59 s on 16 vCPUs (AMD EPYC).", "search of the defect's forms with the learned potential PET-MAD, 2 runs (267 atoms): 328 to 562 s each on 16 vCPUs (AMD EPYC).", "r²SCAN single point with a search for lower states in our DFT code (266 atoms): 203 s on 16 vCPUs (AMD EPYC).", "r²SCAN rough single points on the proposed forms in our DFT code, 5 runs (267 atoms): 168 to 193 s each on 16 vCPUs (AMD EPYC 9755, Intel Xeon 6975P-C).", "r²SCAN relaxation in our DFT code, 32 runs (266 to 267 atoms): 12 to 32 s each on one H100.", "relaxations with a learned potential, and not DFT, 6 runs (267 atoms): 6 to 18 s each on one shared H100.", "r²SCAN single point with a search for lower states in our DFT code, 3 runs (267 atoms): 15 to 28 s each on one H100.", "HSE06 relaxation in our DFT code (266 atoms): 371 s on 16 vCPUs (AMD EPYC).", "HSE06 single point with a search for lower states in our DFT code (266 atoms): 41 s on one H200.", "HSE06 relaxation in our DFT code, 7 runs (267 to 533 atoms): 19 to 94 s each on one H100.", "HSE06 single point with a search for lower states in our DFT code, 7 runs (267 atoms): 46 to 96 s each on one H100.", "HISS single point with a search for lower states in our DFT code, 3 runs (267 atoms): 55 to 105 s each on one H100.", "HISS single point with a search for lower states in our DFT code (266 atoms): 93 s on one H200.", "TASK single point with a search for lower states in our DFT code, 3 runs (267 atoms): 13 to 29 s each on one H100.", "TASK single point with a search for lower states in our DFT code (266 atoms): 142 s on 16 vCPUs (AMD EPYC).", "HSE06 relaxation in our DFT code (532 atoms): 36 s on one H200."]}